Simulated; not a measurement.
{"material": "amorphous SiO₂/largely crystalline HfO₂ with an oxide layer of Sc", "family": "dipole layers between amorphous silica and largely crystalline hafnia", "design": {"dopant": "Sc", "codopant": null, "share": 50}, "added_cations_1e14_per_cm2": {"Sc": 7.26}, "method": "Learned potentials made this structure. NEP89 quenched the two films, and PET-MAD relaxed them, and then, with every mass set to 25 u, melted the middle of the stack at 5000 K, held it at 3200 K for 4.5 ps, cooled it to 1400 K in 9 ps and then to 100 K, and relaxed it. r²SCAN at 500 eV (PAW, Γ point, dipole correction) then relaxed it for up to 12 steps, towards 0.12 eV/Å. Atoms tagged 0 stayed where the potentials put them, and those tagged 2 moved as one body. The undoped stacks' and crystalline oxides' values were calculated beforehand in the DFT code, with the same PAW files. A threshold shift is the vacuum step of a blank, which is the same stack with a layer of HfO₂, less this stack's.", "check_against_measurements": "This method missed its check: for six elements, differences between mean shifts were 0.32 V off, where 0.25 was allowed and predicting no change gives 0.44. That supports a large change's direction, and not its size. The other quantities are unchecked. Measured with Sc alone, in other stacks: −0.05 V for a whole film of its oxide, with fixed charge taken out (Adachi et al., ECS Transactions 11(4), 157, 2007).", "limits": "There is no silicon channel, gate metal or fixed charge, and the layer was put at the interface by hand. The potentials have no explicit long-range electrostatics. PET-MAD's energies favour large dipoles more than r²SCAN's do, so it probably exaggerates differences between layers. The slab's free faces can set its gap. The melt's height is fixed by an assumed volume for each oxide, which the added thickness mostly repeats.", "note": "This is one small glass. Its step scatters from glass to glass by 0.6 to 1.2 V, depending on the layer, so only the mean of many is a prediction. A state's shares are as the DFT code divides it among the atoms, and another division would give other shares.", "zero_of_the_shifts": "The blank only adds HfO₂ to HfO₂, which should shift nothing, yet its vacuum step lies 0.26 ± 0.05 V from that of the stack with no layer, for an unknown cause. So the zero of these shifts is unsure by about that much, and those from the blank were mostly more negative than the measured ones. This layer's mean shift is negative from the blank and positive from the stack with no layer, so the calculation doesn't show which way it moves a threshold.", "threshold_shift_of_all_cells_V": {"mean": -0.062, "standard_error": 0.065, "cells": 127, "mean_from_the_stack_with_no_layer": 0.209}, "r2SCAN": {"vacuum_step_hafnia_less_silica_eV": -1.448, "slab_gap_eV": 4.501, "highest_filled_state_shares": {"O": 0.95, "Si": 0.0, "Hf": 0.05, "Sc": 0.0}, "lowest_empty_state_shares": {"O": 0.37, "Si": 0.0, "Hf": 0.53, "Sc": 0.1}, "threshold_shift_V": 0.079, "largest_force_left_eV_per_angstrom": 0.552, "dopants": {"Sc": {"effective_coordination_number": 4.77, "oxygen_bond_angstrom": 2.088, "share_of_its_oxygens_on_Si": 0.44, "share_of_its_oxygens_on_Hf": 0.62}}, "Si_O_Si_bridges": 41, "oxygens_on_one_Si": 14, "O_O_bonds": 0}, "structure_from_the_learned_potentials": {"cell_angstrom": [10.5, 10.5, 29.0], "elements": "O O Si O O O O Si Si O O Si O O O Si O O Si Si Si O O Si O O O Si O O Si Si O O O O O Si Si O O O Si Si O O Si O O Si O O O O O O O O O Si O Si Si O O O O Si Si O O Si Hf O O O Hf Hf O O O Hf O Hf O Hf Hf O O Hf Hf O O O O Hf O O O O Hf Hf O Hf Hf O O O O O O O O O Hf Hf Hf Hf O O O O O Hf O O Hf O O O O Hf O O O Hf Hf O O O Hf O O O O O Sc O O Sc O Sc O O O O Sc O Sc Sc O Sc Sc O", "tags": "10001011101011000110110111110011001110110101000100010101111001010000100011221212111121222222212221121212211211221112122212211111111212221122122111111111111111111111", "positions_angstrom": [[9.543, 2.734, 10.527], [0.514, 7.755, 8.242], [7.578, 5.099, 6.281], [5.448, 2.96, 7.635], [10.181, 0.378, 11.571], [6.96, 9.418, 6.063], [10.344, 7.313, 11.805], [9.41, 3.692, 13.393], [2.575, 0.621, 9.603], [1.35, 4.02, 5.696], [1.941, 0.047, 13.493], [0.034, 3.964, 6.681], [1.231, 1.508, 9.647], [8.927, 9.647, 13.693], [3.249, 5.728, 5.926], [6.077, 6.374, 8.534], [7.47, 6.648, 5.707], [9.664, 5.974, 9.776], [10.233, 1.287, 10.226], [3.808, 7.034, 6.691], [8.038, 2.72, 11.14], [7.979, 6.585, 11.834], [5.039, 7.69, 5.862], [8.217, 8.819, 14.876], [9.052, 4.488, 14.743], [7.958, 9.348, 10.227], [7.339, 1.363, 10.739], [5.732, 4.676, 10.794], [6.71, 7.757, 7.967], [0.316, 5.029, 7.872], [6.899, 0.021, 9.954], [2.696, 9.865, 12.23], [4.504, 6.445, 8.065], [2.979, 3.756, 7.768], [8.208, 2.8, 12.771], [2.999, 0.479, 11.147], [9.896, 4.754, 12.253], [4.164, 3.02, 8.592], [9.384, 5.999, 11.361], [5.559, 10.153, 10.833], [4.05, 3.232, 5.444], [1.676, 6.356, 10.106], [5.555, 2.891, 6.028], [5.57, 9.791, 12.41], [9.461, 0.794, 8.875], [3.743, 1.508, 9.0], [9.966, 0.881, 7.345], [6.107, 0.45, 13.445], [0.534, 10.145, 7.032], [2.902, 4.169, 6.176], [2.411, 9.718, 8.772], [5.959, 6.14, 10.099], [6.595, 4.036, 5.516], [7.189, 3.961, 10.617], [0.008, 2.388, 7.068], [6.432, 1.62, 15.997], [5.465, 5.006, 12.334], [2.151, 6.531, 12.831], [1.906, 8.716, 11.433], [0.559, 6.25, 8.883], [9.084, 4.483, 6.115], [5.982, 0.381, 15.09], [1.488, 8.949, 7.686], [4.608, 3.83, 9.953], [8.576, 0.774, 6.535], [6.12, 1.372, 5.853], [6.996, 5.216, 7.816], [7.029, 0.372, 6.789], [1.489, 7.165, 11.54], [2.605, 8.134, 6.8], [6.599, 0.377, 8.414], [6.583, 7.89, 6.343], [2.542, 0.254, 15.574], [2.123, 8.582, 15.793], [6.48, 5.422, 23.548], [1.561, 0.174, 21.742], [4.097, 3.746, 19.384], [2.672, 8.921, 22.024], [8.178, 5.372, 19.945], [9.337, 3.673, 21.544], [8.504, 8.896, 19.704], [1.546, 1.95, 18.133], [0.386, 0.016, 15.523], [9.463, 3.605, 19.303], [4.037, 1.924, 23.513], [8.715, 6.086, 15.933], [0.085, 0.171, 23.129], [4.091, 0.175, 21.548], [9.286, 1.924, 23.504], [2.674, 1.924, 22.033], [7.922, 5.422, 22.02], [9.284, 5.427, 23.5], [6.481, 8.917, 23.549], [0.028, 3.202, 17.446], [1.228, 1.922, 23.556], [5.336, 0.169, 23.133], [4.088, 3.671, 21.549], [0.679, 7.623, 18.422], [2.832, 1.887, 19.864], [6.807, 3.67, 21.741], [4.206, 7.071, 19.412], [5.335, 7.169, 23.127], [0.195, 5.78, 16.389], [5.335, 3.67, 23.134], [7.923, 1.921, 22.026], [0.169, 5.237, 19.367], [2.538, 3.747, 18.084], [1.558, 3.672, 21.743], [5.994, 7.463, 18.541], [5.759, 10.276, 18.347], [9.335, 7.171, 21.537], [6.808, 0.171, 21.739], [0.146, 1.994, 19.677], [6.748, 5.631, 16.294], [6.789, 1.874, 17.988], [0.083, 3.672, 23.132], [0.489, 8.958, 16.878], [2.672, 5.424, 22.027], [1.227, 5.425, 23.55], [9.339, 0.176, 21.542], [3.574, 6.457, 17.562], [4.086, 7.17, 21.542], [6.48, 1.918, 23.553], [4.084, 0.246, 19.323], [8.082, 1.916, 19.878], [0.447, 10.42, 18.243], [9.398, 0.346, 19.446], [2.834, 5.546, 19.905], [4.082, 9.263, 12.807], [3.33, 8.901, 19.825], [4.452, 0.007, 15.321], [0.083, 7.172, 23.124], [2.931, 0.396, 17.652], [1.554, 7.172, 21.732], [4.038, 8.92, 23.499], [7.922, 8.921, 22.019], [6.775, 5.417, 18.368], [9.161, 8.411, 16.157], [6.806, 7.171, 21.731], [1.229, 8.919, 23.549], [9.608, 6.943, 19.481], [9.287, 8.923, 23.494], [4.036, 5.425, 23.504], [5.365, 5.34, 19.816], [8.422, 6.744, 17.876], [5.289, 2.035, 19.339], [1.668, 5.654, 17.985], [8.197, 0.357, 17.844], [7.94, 7.266, 14.419], [2.733, 6.856, 14.669], [6.542, 8.523, 12.64], [10.457, 0.623, 13.626], [4.696, 6.595, 14.629], [2.57, 5.036, 15.513], [1.988, 2.124, 15.975], [7.88, 3.642, 18.0], [4.537, 5.233, 16.21], [5.275, 4.005, 17.668], [0.826, 3.81, 15.666], [7.182, 8.992, 17.97], [0.094, 2.691, 13.897], [6.193, 6.581, 13.262], [8.533, 8.608, 11.864], [6.929, 9.544, 15.574]]}, "structure_after_r2SCAN": {"cell_angstrom": [10.5, 10.5, 29.0], "elements": "O O Si O O O O Si Si O O Si O O O Si O O Si Si Si O O Si O O O Si O O Si Si O O O O O Si Si O O O Si Si O O Si O O Si O O O O O O O O O Si O Si Si O O O O Si Si O O Si Hf O O O Hf Hf O O O Hf O Hf O Hf Hf O O Hf Hf O O O O Hf O O O O Hf Hf O Hf Hf O O O O O O O O O Hf Hf Hf Hf O O O O O Hf O O Hf O O O O Hf O O O Hf Hf O O O Hf O O O O O Sc O O Sc O Sc O O O O Sc O Sc Sc O Sc Sc O", "tags": "10001011101011000110110111110011001110110101000100010101111001010000100011221212111121222222212221121212211211221112122212211111111212221122122111111111111111111111", "positions_angstrom": [[9.569, 2.541, 10.696], [0.514, 7.755, 8.242], [7.578, 5.099, 6.281], [5.448, 2.96, 7.635], [10.148, 0.052, 11.512], [6.96, 9.418, 6.063], [10.424, 7.196, 11.841], [9.553, 3.499, 13.289], [2.616, 0.585, 9.634], [1.35, 4.02, 5.696], [2.07, -0.16, 13.454], [0.034, 3.964, 6.681], [1.241, 1.41, 9.778], [8.956, 9.429, 13.661], [3.249, 5.728, 5.926], [6.077, 6.374, 8.534], [7.47, 6.648, 5.707], [9.682, 5.968, 9.776], [10.231, 1.112, 10.278], [3.808, 7.034, 6.691], [8.017, 2.606, 11.178], [8.04, 6.456, 11.826], [5.039, 7.69, 5.862], [8.205, 8.611, 14.818], [9.509, 4.239, 14.751], [8.009, 9.252, 10.121], [7.357, 1.214, 10.814], [5.791, 4.594, 10.75], [6.71, 7.757, 7.967], [0.316, 5.029, 7.872], [6.938, -0.073, 9.92], [2.832, 9.69, 12.192], [4.504, 6.445, 8.065], [2.979, 3.756, 7.768], [8.146, 2.845, 12.802], [3.117, 0.342, 11.14], [10.001, 4.63, 12.201], [4.164, 3.02, 8.592], [9.447, 5.901, 11.368], [5.601, 9.988, 10.754], [4.05, 3.232, 5.444], [1.701, 6.277, 10.079], [5.555, 2.891, 6.028], [5.67, 9.643, 12.332], [9.461, 0.794, 8.875], [3.743, 1.508, 9.0], [9.966, 0.881, 7.345], [6.207, 0.328, 13.333], [0.534, 10.145, 7.032], [2.902, 4.169, 6.176], [2.411, 9.718, 8.772], [5.993, 6.083, 10.094], [6.595, 4.036, 5.516], [7.206, 3.809, 10.505], [0.008, 2.388, 7.068], [6.631, 1.408, 15.894], [5.566, 4.852, 12.309], [2.224, 6.352, 12.824], [2.018, 8.559, 11.407], [0.559, 6.25, 8.883], [9.084, 4.483, 6.115], [6.064, 0.24, 14.971], [1.488, 8.949, 7.686], [4.602, 3.817, 9.945], [8.576, 0.774, 6.535], [6.12, 1.372, 5.853], [6.996, 5.216, 7.816], [7.029, 0.372, 6.789], [1.564, 7.026, 11.55], [2.605, 8.134, 6.8], [6.599, 0.377, 8.414], [6.583, 7.89, 6.343], [2.63, -0.17, 15.55], [2.443, 8.313, 15.829], [6.712, 5.078, 23.427], [1.792, -0.17, 21.621], [4.413, 3.404, 19.294], [2.904, 8.576, 21.903], [8.374, 5.044, 19.828], [9.569, 3.328, 21.422], [8.7, 8.54, 19.531], [1.825, 1.724, 18.012], [0.486, -0.569, 15.362], [9.665, 3.339, 19.234], [4.269, 1.58, 23.391], [8.888, 5.909, 15.739], [0.317, -0.174, 23.008], [4.322, -0.17, 21.427], [9.518, 1.579, 23.382], [2.906, 1.579, 21.912], [8.153, 5.077, 21.899], [9.516, 5.082, 23.378], [6.713, 8.572, 23.427], [0.476, 3.463, 17.38], [1.46, 1.578, 23.435], [5.568, -0.176, 23.012], [4.32, 3.326, 21.428], [0.942, 7.199, 18.385], [3.048, 1.567, 19.768], [7.039, 3.325, 21.62], [4.441, 6.723, 19.244], [5.567, 6.824, 23.005], [0.533, 6.31, 15.887], [5.567, 3.326, 23.013], [8.155, 1.576, 21.905], [0.42, 4.923, 19.478], [2.963, 3.359, 17.909], [1.79, 3.328, 21.622], [6.251, 7.114, 18.345], [5.925, 9.989, 18.175], [9.567, 6.826, 21.416], [7.04, -0.174, 21.618], [0.328, 1.677, 19.361], [6.968, 5.325, 16.117], [7.0, 1.608, 17.9], [0.315, 3.327, 23.01], [0.61, 8.334, 16.686], [2.903, 5.079, 21.905], [1.459, 5.08, 23.429], [9.571, -0.169, 21.42], [3.735, 6.059, 17.436], [4.318, 6.825, 21.421], [6.712, 1.574, 23.431], [4.294, -0.078, 19.214], [8.319, 1.605, 19.77], [0.592, 9.881, 18.078], [9.629, -0.031, 19.253], [3.079, 5.173, 19.767], [4.212, 9.073, 12.758], [3.6, 8.556, 19.687], [4.512, -0.003, 15.186], [0.314, 6.827, 23.002], [3.135, 0.175, 17.57], [1.786, 6.828, 21.61], [4.27, 8.575, 23.377], [8.153, 8.576, 21.897], [7.029, 5.086, 18.188], [9.023, 8.221, 16.197], [7.037, 6.826, 21.61], [1.461, 8.574, 23.427], [9.847, 6.625, 19.386], [9.519, 8.578, 23.373], [4.268, 5.08, 23.383], [5.622, 5.032, 19.667], [8.838, 6.178, 17.71], [5.539, 1.693, 19.295], [1.832, 5.162, 17.986], [8.384, 0.088, 17.706], [7.951, 7.064, 14.349], [2.648, 6.494, 14.753], [6.655, 8.394, 12.568], [10.564, 0.277, 13.613], [4.694, 6.282, 14.622], [2.67, 4.566, 15.438], [1.817, 1.678, 15.907], [8.178, 3.308, 17.855], [4.674, 4.87, 16.089], [5.594, 3.635, 17.56], [1.018, 3.422, 15.433], [7.355, 8.74, 17.79], [0.17, 2.36, 13.647], [6.185, 6.465, 13.224], [8.644, 8.542, 11.757], [6.882, 9.331, 15.437]]}, "run_times": ["melt and quench of 2 cells with the learned potential PET-MAD, 64 runs (164 atoms): 3,988 to 5,623 s each on 4 vCPUs (AMD EPYC).", "r²SCAN relaxation, 127 runs (164 atoms): 100 to 1,087 s each on 16 vCPUs (AMD EPYC, Intel Xeon).", "HSE06 single point, 4 runs (164 atoms): 388 to 533 s each on 16 vCPUs (AMD EPYC)."]}